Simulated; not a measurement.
{"formula": "Al11O15N", "space_group": "P1", "property": "vacancy", "of": {"defect": "O vacancy", "site": ["O", "1a", 0.035, 0.4869, 0.2278], "charge": 0}, "method": {"name": "r²SCAN supercell, relaxed in a fixed cell", "program": "dft", "known_error": "In 25 pure metals the vacancy's energy was 0.3 eV from the measured one on average and up to 1.1 eV off, and O's in twelve oxides 0.8 eV and up to 1.9; no alloy or metallic compound was checked, and of magnetic compounds only two oxides, whose O vacancies were 0.3 and 0.9 eV too high."}, "notes": ["It is in a supercell of 108 atoms that repeats every 11.1 Å.", "In the compound the chemical potential of O is at most its element's, and wherever it is lower, the vacancy costs less by as much.", "Only the neutral defect was calculated, though in a crystal with a gap a charged one may cost less.", "An element's sites are numbered in the order in which the structure lists them.", "The remaining notes are on the crystal's structure and ground state.", "The gap in r²SCAN is typically 20 to 30% too narrow, by our tests."], "values": {"formation_energy_with_its_atom_put_in_its_element_eV": 6.94, "the_same_with_no_atom_moved_eV": 7.17, "element_as": "O₂ molecules", "change_of_net_moment_muB": 0.0}, "structure": {"cell": {"a": 5.58, "b": 5.642, "c": 7.872, "alpha": 89.85, "beta": 88.84, "gamma": 89.77}, "sites": [["Al", "1a", 0, 0, 0], ["Al", "1a", 0.0009, 0.4875, 0.0002], ["Al", "1a", 0.0145, 0.2455, 0.6168], ["Al", "1a", 0.0311, 0.7396, 0.3555], ["Al", "1a", 0.2668, 0.2421, 0.2382], ["Al", "1a", 0.2721, 0.7498, 0.7372], ["Al", "1a", 0.5007, 0.745, 0.1191], ["Al", "1a", 0.5196, 0.236, 0.8568], ["Al", "1a", 0.5343, 0.002, 0.4844], ["Al", "1a", 0.5328, 0.4884, 0.4743], ["Al", "1a", 0.7596, 0.7499, 0.738], ["O", "1a", 0.0163, 0.9745, 0.7453], ["O", "1a", 0.0171, 0.5157, 0.7461], ["O", "1a", 0.035, 0.4869, 0.2278], ["O", "1a", 0.0365, 0.9951, 0.2283], ["O", "1a", 0.242, 0.7405, 0.978], ["O", "1a", 0.2484, 0.2436, 0.9927], ["O", "1a", 0.2812, 0.2465, 0.4818], ["O", "1a", 0.283, 0.7342, 0.4968], ["O", "1a", 0.497, 0.4889, 0.245], ["O", "1a", 0.4975, 0.9958, 0.2508], ["O", "1a", 0.5161, 0.5079, 0.7297], ["O", "1a", 0.7531, 0.2488, 0.4987], ["O", "1a", 0.7619, 0.7383, 0.4896], ["O", "1a", 0.7754, 0.7425, 0.9853], ["O", "1a", 0.7877, 0.2458, 0.972], ["N", "1a", 0.5149, 0.9737, 0.727]], "relaxed_in": "r²SCAN", "starting_structure": "a calculated one from the Materials Project"}, "ground_state": {"method": "r²SCAN", "program": "dft", "energy_above_hull_meV_per_atom": 53, "magnetic_order": "none"}, "notes_on_the_results": {"notes": ["Of the sites that DFT relaxed, the cheapest is O3.", "Relaxing moves the nearest atoms: 3 Al by between 0.17 Å inwards and 0.07 Å outwards.", "The crystal's gap in r²SCAN is 5.05 eV, and the vacancy leaves 2.0 electrons in it, about 1.6 eV above the valence band.", "A learned potential (PET-OMat) gave DFT its first guesses, and found no other low minimum by pushing the atoms around this vacancy. Also relaxed: O9, 0.02 eV higher (its largest move is Al's 0.18 Å and its highest filled level lies about 1.5 eV above the valence band); O12, 0.03 eV higher (its largest move is Al's 0.19 Å and its highest filled level lies about 1.4 eV above the valence band); O4, 0.04 eV higher (its largest move is Al's 0.16 Å and its highest filled level lies about 1.5 eV above the valence band); O10, 0.08 eV higher; O15, 0.22 eV higher; O8, 0.24 eV higher; O1, 0.32 eV higher; O7, 0.33 eV higher; O11, 0.34 eV higher; O5, 0.38 eV higher; O13, 0.38 eV higher; O6, 0.45 eV higher; and 2 more."]}, "run_times": {"this_property": ["The learned potential PET-OMat, relaxations of a supercell with a vacancy (107 atoms, 15 defect positions): 5.6 min on 16 vCPUs (AMD EPYC).", "r²SCAN relaxation in a fixed cell, 16 runs (8 k-points): from 17 s to 32 s (both of those: 107 atoms, 5 steps) on 16 vCPUs (AMD EPYC), summing to 7.4 min.", "r²SCAN single point, 51 runs: from 12 s (107 atoms, 8 k-points) to 53 s (107 atoms, 3×3×3 k-mesh) on 16 vCPUs, summing to 27 min.", "r²SCAN single point (27 atoms, 32 k-points): 14 s on 4 vCPUs (AMD EPYC).", "Together these used 11 vCPU-hours.", "Its runs, timed or not, include those on the perfect crystal, but not any shared ones behind its element's energy."]}}